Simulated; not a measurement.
{"formula": "BaLa2Se4", "space_group": "Cmcm", "property": "band gap under pressure", "method": {"name": "r²SCAN+rVV10, from cells of slightly less and more volume with the shape and atoms relaxed, at 0 K", "program": "dft", "known_error": "In our tests of r²SCAN on nine mostly stiff crystals without moments, the gap's dE/d ln V was on average 1.0 eV from the measured one and its dE/dP 7 meV per GPa, though a soft crystal's error per GPa can be many times that."}, "notes": ["The remaining notes are on the crystal's structure and ground state.", "The gap in r²SCAN+rVV10 is typically 20 to 30% too narrow, by our tests."], "caution": "The crystal's structure or ground state is in some doubt; see the notes after the results.", "structure": {"cell": {"a": 4.364, "b": 14.355, "c": 14.494}, "sites": [["Ba", "4c", 0, 0.1124, 0.25], ["La", "8f", 0, 0.3661, 0.0686], ["Se", "4a", 0, 0, 0], ["Se", "4c", 0, 0.4511, 0.25], ["Se", "8f", 0, 0.2688, 0.616]], "relaxed_in": "r²SCAN+rVV10", "starting_structure": "a calculated one from the Alexandria database"}, "values": {"gap_slope_with_pressure_meV_per_GPa": -50.8, "gap_slope_with_log_volume_eV": 2.56, "least_direct_gap_slope_with_log_volume_eV": 2.56, "hydrostatic_bulk_modulus_GPa": 50.4}, "ground_state": {"method": "r²SCAN+rVV10", "program": "dft", "energy_above_hull_meV_per_atom": 39, "band_gap_eV": 1.63, "magnetic_order": "none"}, "notes_on_the_results": {"notes": ["With 2% less and more volume (steps of 0.02 in ln V), and the shape and atoms relaxed, the pressure changes by +1.05 and −0.97 GPa, which is a bulk modulus of 50.4 GPa. Each 1% of volume changes a by 0.28%, b by 0.29% and c by 0.43%.", "The r²SCAN+rVV10 gap changes by −53 meV when squeezed and by +50 meV when stretched, so dE/d ln V is 2.56 eV and dE/dP is −50.8 meV per GPa.", "The least direct gap changes by −53 meV when squeezed and by +49 meV when stretched, so its dE/d ln V is 2.56 eV and its dE/dP is −50.9 meV per GPa.", "The remaining notes are on the crystal's structure and ground state.", "The crystal lies 39 meV per atom above another structure of this formula, one from the Materials Project in space group I-42d."]}, "run_times": {"this_property": ["r²SCAN+rVV10 relaxation in a fixed cell, 6 runs (14 atoms, 80 k-points): from 8 s (2 steps) to 38 s (4 steps) on 16 vCPUs, summing to 2.5 min.", "r²SCAN+rVV10 single point with band energies, 3 runs (14 atoms, 24 k-points, bands at 32 k-points): 14 to 18 s each on 16 vCPUs (Intel Xeon), summing to 49 s.", "Together these used 53 vCPU-minutes."]}}